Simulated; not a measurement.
{"material": "amorphous Hf₅₀Al₂₉La₂₁ oxynitride with 11% N", "family": "amorphous high-κ oxides", "design": {"base": "Hf", "second": "La", "second_percent": 21, "third": "Al", "third_percent": 29, "fourth": null, "fourth_percent": 0, "nitrogen": 11}, "nominal_atomic_percent": {"Al": 10.91, "Hf": 18.81, "La": 7.9, "N": 6.86, "O": 55.53}, "method": "One cell of this glass, which learned potentials quenched from the melt and DFT then relaxed. One cell's values scatter about the glass's. Springs kept the hot anions from pairing. So fast a quench leaves more disorder than a real glass has, and the composition may really crystallise or unmix. VASP then calculated the cells in r²SCAN+rVV10 at one k-point, without spin. A cell counts as relaxed if no force is over 0.15 eV/Å. A learned potential proposes how the ions follow a strain or a field, and directions in which it slides are pinned. That can leave one cell's modulus a fifth too high. The moduli are Voigt's averages, an upper bound. Neighbours are counted within 1.32 times the cation's usual distance to its three nearest anions, and their means are over the cations. The mean bond length averages each kind of bond's median. The formation energy is from the elements' crystals and molecules, whose runs had their own cutoff and k-meshes, with no correction. The electrons' responses are plain r²SCAN's. The spectrum is of independent electrons on a finer mesh, with the empty bands raised by HSE06's shift. Tauc's line is fitted where α is 30,000 to 200,000 per cm, and no gap is given where it ends well below the cells' lowest transitions. The index is at 633 nm, from ε∞ in a finite field, with that spectrum's dispersion.", "check_against_measurements": {"summary": "Against measurements on dense films and bulk glasses of oxides and oxynitrides, this method's mean error, and its root-mean-square error in a change, were: density 1% low and 5% (45 cases); Young's modulus 18% low and 21% (29 cases); index 1% high and 3% (34 cases); dielectric constant κ 3% low and 37% (76 cases); Tauc gap 13% low and 23% (31 cases, and 1 with no value). Over amorphous materials of all sorts, they were 1% high and 2% for 50 bond lengths, and 1% high and 13% for 53 coordination numbers. No formation energy or thermal conductivity was compared.", "properties": {"density": {"bar": "met", "least_change_taken_as_resolved": "12%"}, "Young's modulus": {"bar": "missed, with an error in a change of 21% (23% among films), against a bar of 11% and 64% for predicting no change", "least_change_taken_as_resolved": "26%"}, "refractive index": {"bar": "missed, with an error in a change of 4.1% among films, against a bar of 3.5% and 19% for predicting no change", "least_change_taken_as_resolved": "7%"}, "dielectric constant κ": {"bar": "missed, with an error in a change of 37% (45% among films), against a bar of 15% and 90% for predicting no change", "least_change_taken_as_resolved": "57%"}, "Tauc gap": {"bar": "missed, with an error in a change of 23%, against a bar of 9% and 39% for predicting no change", "least_change_taken_as_resolved": "26%"}, "mean bond length": {"bar": "missed, with an error in a change of 2.7% among films, against a bar of 2% and 22% for predicting no change", "least_change_taken_as_resolved": "4%"}, "mean coordination number": {"bar": "missed, with an error in a change of 13% (15% among films), against a bar of 10% and 69% for predicting no change", "least_change_taken_as_resolved": "17%"}}}, "atoms_in_the_cell": {"Al": 11, "Hf": 19, "La": 8, "N": 7, "O": 56}, "density_g_per_cm3": 7.233, "youngs_modulus_gpa": 132.298, "mean_coordination": 5.763, "mean_bond_length_angstrom": 2.157, "formation_energy_ev_per_atom": -3.356, "static_dielectric_constant": 19.499, "refractive_index": 2.048, "tauc_gap_ev": 4.384, "bulk_modulus_gpa": 111.505, "shear_modulus_gpa": 50.796, "electronic_dielectric_constant": 4.063, "hse06_gap_between_levels_at_gamma_ev": 4.587, "failures": [], "structure_from_the_learned_potential": {"cubic_cell_side_angstrom": 11.009, "positions_angstrom": {"Al": [[7.927, 10.776, 1.859], [3.324, 1.71, 5.246], [2.758, 7.7, 2.508], [0.993, 7.1, 6.002], [5.437, 7.55, 3.352], [1.901, 9.742, 10.099], [3.963, 3.187, 7.813], [6.759, 2.645, 7.681], [3.261, 5.386, 0.313], [3.668, 8.374, 5.134], [10.769, 2.884, 9.694]], "Hf": [[0.712, 3.793, 5.176], [2.84, 3.015, 2.678], [10.988, 5.733, 3.041], [1.43, 10.235, 4.934], [6.697, 1.374, 4.104], [9.892, 1.519, 6.521], [5.68, 3.833, 1.623], [7.997, 5.105, 3.996], [8.018, 7.298, 1.397], [6.537, 5.684, 9.682], [0.154, 9.058, 1.366], [2.87, 2.102, 10.759], [9.529, 0.121, 10.151], [8.861, 3.826, 0.475], [1.397, 1.427, 8.055], [6.027, 1.307, 10.533], [6.548, 7.388, 6.926], [2.509, 6.566, 8.282], [7.433, 10.441, 7.351]], "La": [[9.138, 9.149, 4.512], [4.742, 8.373, 10.822], [9.905, 7.784, 9.087], [10.773, 1.446, 2.556], [9.155, 4.773, 7.373], [3.99, 10.916, 2.304], [4.258, 5.115, 5.343], [4.194, 10.713, 7.995]], "N": [[4.57, 2.253, 1.166], [0.945, 5.786, 4.766], [3.16, 1.708, 7.033], [6.576, 1.001, 8.53], [10.262, 1.414, 8.678], [2.296, 0.386, 9.525], [0.527, 6.709, 7.738]], "O": [[5.232, 6.556, 8.404], [10.601, 2.118, 4.74], [4.635, 1.676, 4.069], [9.033, 10.841, 6.128], [6.281, 0.293, 2.49], [0.991, 7.319, 2.296], [1.493, 2.964, 9.497], [7.942, 9.059, 2.34], [4.408, 2.548, 9.437], [8.758, 9.84, 8.874], [3.449, 6.882, 1.148], [5.402, 3.337, 6.784], [0.173, 3.277, 7.046], [9.824, 10.616, 1.155], [8.555, 0.681, 3.311], [2.289, 5.854, 10.014], [8.197, 2.653, 6.618], [6.919, 3.449, 3.414], [5.48, 8.023, 5.141], [0.302, 8.621, 5.472], [9.869, 4.381, 9.777], [9.437, 4.397, 2.261], [2.715, 3.373, 4.856], [8.113, 8.477, 6.462], [0.908, 3.758, 2.996], [5.038, 5.061, 0.037], [7.924, 6.564, 8.362], [2.121, 9.363, 0.855], [9.626, 4.618, 4.993], [3.807, 6.922, 3.782], [4.791, 10.757, 10.768], [0.172, 10.052, 3.226], [7.68, 0.235, 0.123], [4.99, 8.75, 2.172], [2.044, 1.401, 1.493], [4.277, 4.393, 2.955], [3.184, 4.746, 7.461], [2.734, 9.096, 3.675], [6.648, 6.386, 2.821], [7.709, 5.435, 0.415], [9.211, 6.773, 3.309], [3.222, 9.922, 5.952], [2.18, 0.958, 4.073], [10.127, 2.179, 0.235], [0.699, 0.327, 6.498], [2.501, 3.92, 0.868], [7.177, 3.998, 8.802], [2.846, 7.248, 6.237], [9.846, 7.64, 0.6], [7.159, 2.813, 0.523], [6.463, 0.23, 5.688], [2.862, 8.593, 9.135], [6.879, 7.641, 10.775], [5.946, 9.137, 7.815], [0.119, 9.601, 10.216], [7.043, 5.719, 5.673]]}}, "structure_relaxed_by_dft": {"cubic_cell_side_angstrom": 10.998, "positions_angstrom": {"Al": [[7.922, 10.751, 1.848], [3.319, 1.712, 5.227], [2.784, 7.722, 2.48], [0.975, 7.098, 5.979], [5.437, 7.543, 3.354], [1.904, 9.747, 10.097], [3.957, 3.19, 7.802], [6.75, 2.639, 7.687], [3.234, 5.389, 0.291], [3.665, 8.366, 5.128], [10.747, 2.891, 9.701]], "Hf": [[0.722, 3.797, 5.162], [2.89, 3.022, 2.665], [0.015, 5.719, 3.007], [1.439, 10.23, 4.943], [6.686, 1.378, 4.069], [9.869, 1.525, 6.499], [5.728, 3.891, 1.594], [8.013, 5.094, 4.009], [8.012, 7.267, 1.417], [6.528, 5.676, 9.68], [0.164, 9.042, 1.369], [2.864, 2.126, 10.747], [9.516, 0.126, 10.15], [8.844, 3.809, 0.49], [1.38, 1.448, 8.034], [6.016, 1.306, 10.557], [6.543, 7.379, 6.933], [2.487, 6.557, 8.254], [7.424, 10.431, 7.341]], "La": [[9.131, 9.154, 4.501], [4.748, 8.358, 10.771], [9.888, 7.79, 9.078], [10.786, 1.442, 2.557], [9.158, 4.76, 7.376], [3.972, 10.9, 2.28], [4.291, 5.106, 5.322], [4.196, 10.734, 8.004]], "N": [[4.575, 2.291, 1.146], [0.962, 5.789, 4.739], [3.142, 1.719, 7.015], [6.576, 0.99, 8.532], [10.224, 1.44, 8.667], [2.284, 0.409, 9.512], [0.489, 6.694, 7.711]], "O": [[5.215, 6.553, 8.413], [10.587, 2.125, 4.726], [4.618, 1.683, 4.034], [9.016, 10.832, 6.113], [6.272, 0.292, 2.449], [1.012, 7.323, 2.283], [1.477, 2.975, 9.495], [7.9, 9.027, 2.336], [4.404, 2.523, 9.41], [8.758, 9.839, 8.858], [3.459, 6.876, 1.128], [5.399, 3.342, 6.784], [0.202, 3.252, 7.03], [9.791, 10.583, 1.169], [8.538, 0.656, 3.314], [2.249, 5.877, 9.998], [8.183, 2.656, 6.62], [6.929, 3.443, 3.428], [5.476, 8.001, 5.149], [0.289, 8.621, 5.458], [9.841, 4.392, 9.799], [9.443, 4.38, 2.262], [2.736, 3.379, 4.837], [8.107, 8.464, 6.457], [0.924, 3.756, 2.994], [4.994, 5.051, 10.987], [7.916, 6.549, 8.357], [2.14, 9.354, 0.862], [9.641, 4.615, 5.017], [3.802, 6.925, 3.772], [4.77, 10.736, 10.755], [0.192, 10.042, 3.218], [7.663, 0.197, 0.111], [4.96, 8.722, 2.161], [2.061, 1.397, 1.486], [4.317, 4.408, 2.936], [3.175, 4.748, 7.449], [2.738, 9.097, 3.679], [6.647, 6.372, 2.861], [7.552, 5.333, 0.544], [9.215, 6.751, 3.289], [3.226, 9.913, 5.953], [2.161, 0.961, 4.071], [10.101, 2.156, 0.237], [0.677, 0.318, 6.501], [2.481, 3.935, 0.87], [7.172, 3.973, 8.834], [2.83, 7.249, 6.226], [9.829, 7.616, 0.608], [7.175, 2.743, 0.571], [6.46, 0.25, 5.674], [2.868, 8.6, 9.125], [6.907, 7.579, 10.749], [5.93, 9.129, 7.815], [0.124, 9.598, 10.226], [7.045, 5.705, 5.682]]}}, "run_times": ["melt and quench on the learned potential PET-MAD-S 1.6 (with VASP's single points, to correct its pressure), 6 runs (101 atoms): 3,964 to 4,861 s each on 4 vCPUs (AMD EPYC, Intel Xeon).", "r²SCAN+rVV10 relaxation in VASP, 6 runs (101 atoms): 331 to 959 s each on 16 vCPUs (AMD EPYC, Intel Xeon).", "r²SCAN response to a field in VASP, 4 runs (101 atoms): 1,119 to 2,871 s each on 16 vCPUs (AMD EPYC, Intel Xeon).", "r²SCAN+rVV10 force constants in VASP, 4 runs (101 atoms): 539 to 1,610 s each on 16 vCPUs (AMD EPYC).", "r²SCAN+rVV10 elastic constants in VASP, 6 runs (101 atoms): 1,053 to 2,061 s each on 16 vCPUs (AMD EPYC, Intel Xeon).", "HSE06 levels in VASP, 4 runs (101 atoms): 282 to 445 s each on 16 vCPUs (AMD EPYC).", "r²SCAN optical spectrum in VASP, 4 runs (101 atoms): 368 to 1,267 s each on 16 vCPUs (AMD EPYC, Intel Xeon)."]}